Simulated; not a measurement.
{"formula": "Sr3Ir2H12", "space_group": "P-3m1", "property": "band gap", "method": {"name": "HSE06, without phonons or spin–orbit coupling, but for the values that name the coupling", "program": "dft", "known_error": "In our tests on nine compounds of Pd, Pt or Ir without moments, none an oxide, fluoride or chloride, HSE06 missed the measured gap by 0.3 eV on average, either way."}, "notes": ["If this gap lies between the filled and the empty d levels of Ir, excitations within that shell can absorb light far below it.", "HSE06's band edges were sought on its k-mesh, at points where the ground state's bands lie at or near their edges, and where its own levels pointed to a narrower gap. So a place that symmetry doesn't fix is usually taken from those bands, and is only rough.", "The change that spin–orbit coupling makes to the gap is from HSE06 made self-consistent with it.", "Coordinates of k are in the reciprocal axes of the conventional cell."], "values": {"band_gap_eV": 4.77, "gap_type": "indirect", "valence_top_at": "near k = (0.17, 0.17, 0)", "conduction_bottom_at": "near k = (0, 0.46, 0.14)", "least_direct_gap_eV": 4.88, "least_direct_gap_at": "near k = (0, 0.43, 0.16)", "band_gap_with_spin_orbit_eV": 4.54, "least_direct_gap_with_spin_orbit_eV": 4.59}, "structure": {"cell": {"a": 5.191, "c": 8.509}, "sites": [["Sr", "1a", 0, 0, 0], ["Sr", "2d", "1/3", "2/3", 0.3609], ["Ir", "2d", "1/3", "2/3", 0.7528], ["H", "6i", 0.1798, 0.8202, 0.641], ["H", "6i", 0.4809, 0.5191, 0.87]], "relaxed_in": "r²SCAN", "starting_structure": "a guess, made by putting other elements into another crystal's structure, and relaxing or resizing it with learned potentials"}, "ground_state": {"method": "r²SCAN", "program": "dft", "energy_above_hull_meV_per_atom": 0, "band_gap_eV": 3.84, "band_gap_with_spin_orbit_eV": 3.62, "magnetic_order": "none"}, "run_times": {"this_property": ["HSE06 single point with band energies, 2 runs (17 atoms, 36 k-points): 12 s (bands at 3 k-points) and 14 s (bands at 7 k-points) on 16 vCPUs (AMD EPYC).", "HSE06+SOC single point with band energies (17 atoms, 36 k-points, bands at 3 k-points): 60 s on 16 vCPUs (AMD EPYC).", "Together these used 23 vCPU-minutes."]}}